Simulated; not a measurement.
{"formula": "TaMo4S10", "space_group": "P1", "property": "electric field gradients and quadrupole couplings", "method": {"name": "r²SCAN+rVV10", "program": "dft", "known_error": "In our tests on 74 crystals, 83 quadrupole couplings of various elements lay typically 10% from the measured ones, and within 25% four times in five, though small ones can be far off."}, "notes": ["The gradients are for atoms at rest. Vzz is the tensor's principal value of largest size. A coupling is the size of eQVzz/h, for the isotope's tabulated quadrupole moment Q (Stone, IAEA, INDC(NDS)-0833, 2021). A site's number counts its element's sites in the structure's order.", "Spin–orbit coupling is left out, which can move the gradients at and beside Ta. In our tests it moved some heavy elements' by next to nothing, and Bi's in Bi₂Se₃ by over half."], "structure": {"cell": {"a": 5.572, "b": 6.331, "c": 8.512, "alpha": 73.29, "beta": 70.9, "gamma": 81.59}, "sites": [["Ta", "1a", 0, 0, 0], ["Mo", "1a", 0.205, 0.9998, 0.5972], ["Mo", "1a", 0.4001, 0, 0.2022], ["Mo", "1a", 0.602, 0.9999, 0.7978], ["Mo", "1a", 0.8022, 0.9999, 0.4028], ["S", "1a", 0.0513, 0.2552, 0.1527], ["S", "1a", 0.0853, 0.7444, 0.2548], ["S", "1a", 0.2549, 0.2552, 0.7453], ["S", "1a", 0.2887, 0.7444, 0.8472], ["S", "1a", 0.454, 0.2531, 0.3489], ["S", "1a", 0.4879, 0.7464, 0.4499], ["S", "1a", 0.6456, 0.255, 0.949], ["S", "1a", 0.6792, 0.7444, 0.051], ["S", "1a", 0.8534, 0.253, 0.5501], ["S", "1a", 0.887, 0.7463, 0.6513]], "relaxed_in": "r²SCAN+rVV10", "starting_structure": "a calculated one from the Materials Project"}, "values": {"sites": {"Ta": {"Vzz_1e21_V_per_m2": -16.9, "asymmetry": 0.08, "isotope": "181Ta", "quadrupole_coupling_size_MHz": 1294, "highest_NQR_line_MHz": 277}, "Mo1": {"Vzz_1e21_V_per_m2": -6.81, "asymmetry": 0.34, "isotope": "95Mo", "quadrupole_coupling_size_MHz": 3.62, "highest_NQR_line_MHz": 1.06}, "Mo2": {"Vzz_1e21_V_per_m2": -6.21, "asymmetry": 0.32, "isotope": "95Mo", "quadrupole_coupling_size_MHz": 3.3, "highest_NQR_line_MHz": 0.972}, "Mo3": {"Vzz_1e21_V_per_m2": -6.25, "asymmetry": 0.3, "isotope": "95Mo", "quadrupole_coupling_size_MHz": 3.32, "highest_NQR_line_MHz": 0.98}, "Mo4": {"Vzz_1e21_V_per_m2": -6.81, "asymmetry": 0.33, "isotope": "95Mo", "quadrupole_coupling_size_MHz": 3.62, "highest_NQR_line_MHz": 1.06}, "S1": {"Vzz_1e21_V_per_m2": -5.14, "asymmetry": 0.68, "Vzz_axis": "at 64° to its shortest bond (to Mo)", "isotope": "33S", "quadrupole_coupling_size_MHz": 8.63, "highest_NQR_line_MHz": 4.63}, "S2": {"Vzz_1e21_V_per_m2": -4.83, "asymmetry": 0.72, "Vzz_axis": "at 65° to its shortest bond (to Mo)", "isotope": "33S", "quadrupole_coupling_size_MHz": 8.1, "highest_NQR_line_MHz": 4.38}, "S3": {"Vzz_1e21_V_per_m2": -4.99, "asymmetry": 0.69, "Vzz_axis": "at 64° to its shortest bond (to Mo)", "isotope": "33S", "quadrupole_coupling_size_MHz": 8.37, "highest_NQR_line_MHz": 4.51}, "S4": {"Vzz_1e21_V_per_m2": -4.88, "asymmetry": 0.71, "Vzz_axis": "at 65° to its shortest bond (to Mo)", "isotope": "33S", "quadrupole_coupling_size_MHz": 8.18, "highest_NQR_line_MHz": 4.42}, "S5": {"Vzz_1e21_V_per_m2": -4.97, "asymmetry": 0.09, "Vzz_axis": "at 49° to its shortest bond (to Mo)", "isotope": "33S", "quadrupole_coupling_size_MHz": 8.34, "highest_NQR_line_MHz": 4.17}, "S6": {"Vzz_1e21_V_per_m2": -4.72, "asymmetry": 0.1, "Vzz_axis": "at 49° to its shortest bond (to Mo)", "isotope": "33S", "quadrupole_coupling_size_MHz": 7.92, "highest_NQR_line_MHz": 3.97}, "S7": {"Vzz_1e21_V_per_m2": -5.35, "asymmetry": 0.7, "Vzz_axis": "at 67° to its shortest bond (to Mo)", "isotope": "33S", "quadrupole_coupling_size_MHz": 8.98, "highest_NQR_line_MHz": 4.85}, "S8": {"Vzz_1e21_V_per_m2": -5.22, "asymmetry": 0.72, "Vzz_axis": "at 67° to its shortest bond (to Mo)", "isotope": "33S", "quadrupole_coupling_size_MHz": 8.76, "highest_NQR_line_MHz": 4.75}, "S9": {"Vzz_1e21_V_per_m2": -4.96, "asymmetry": 0.1, "Vzz_axis": "at 49° to its shortest bond (to Mo)", "isotope": "33S", "quadrupole_coupling_size_MHz": 8.32, "highest_NQR_line_MHz": 4.17}, "S10": {"Vzz_1e21_V_per_m2": -4.81, "asymmetry": 0.1, "Vzz_axis": "at 49° to its shortest bond (to Mo)", "isotope": "33S", "quadrupole_coupling_size_MHz": 8.07, "highest_NQR_line_MHz": 4.04}}}, "ground_state": {"method": "r²SCAN+rVV10", "program": "dft", "energy_above_hull_meV_per_atom": 1, "magnetic_order": "none"}, "notes_on_the_results": {"notes": ["By Löwdin's projections, S1's p orbital along the axis of Vzz holds 1.54 electrons, and the two across it 1.41 each on average; S7's p orbital along the axis of Vzz holds 1.54 electrons, and the two across it 1.41 each on average; S8's p orbital along the axis of Vzz holds 1.55 electrons, and the two across it 1.41 each on average. These counts move charge from anions to cations, so they compare only between sites with like neighbours, and to about 0.03 electron. In our tests an imbalance of under 0.2 electron followed the gradient poorly.", "At Ta, Mo1, Mo2, Mo3 and Mo4, a coarser mesh of k-points may change the gradient by up to a quarter, or by 0.04 × 10²¹ V/m² where it is small.", "The remaining notes are on the crystal's structure and ground state.", "The ground state's Fermi level lies about 0.9 eV below a gap of about 0.7 eV, with 1 hole between them for every 15 atoms."]}, "run_times": {"this_property": ["r²SCAN+rVV10 single point with electric field gradients, 2 runs (15 atoms): 37 s (384 k-points) and 58 s (784 k-points) on 16 vCPUs (AMD EPYC).", "r²SCAN+rVV10 single point (15 atoms, 384 k-points): 55 s on 16 vCPUs (AMD EPYC).", "Together these used 40 vCPU-minutes."]}}